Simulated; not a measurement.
{"formula": "Li2PHSe4", "space_group": "Pmn2_1", "property": "band gap", "method": {"name": "HSE06, without phonons or spin–orbit coupling, but for the values that name the coupling", "program": "dft", "known_error": "In our tests on 150 semiconductors to which it gave 1 to 4 eV, HSE06 missed the measured gap by 0.3 eV on average, and was up to about 1 eV too narrow in ionic ones."}, "notes": ["HSE06's band edges were sought on its k-mesh, at points where the ground state's bands lie at or near their edges, and where its own levels pointed to a narrower gap. So a place that symmetry doesn't fix is usually taken from those bands, and is only rough.", "Coordinates of k are in the reciprocal axes of the conventional cell."], "values": {"band_gap_eV": 2.29, "gap_type": "indirect", "valence_top_at": "zone-boundary point k = (0, 0.5, 0)", "conduction_bottom_at": "near k = (0, 0, 0.4)", "least_direct_gap_eV": 2.57, "least_direct_gap_at": "near k = (0, 0, 0.33)", "band_gap_with_spin_orbit_eV": 2.29}, "structure": {"cell": {"a": 8.789, "b": 6.661, "c": 6.483}, "sites": [["Li", "4b", 0.2366, 0.2037, 0], ["P", "2a", 0, 0.6841, 0.0296], ["H", "2a", 0, 0.4779, 0.6326], ["Se", "2a", 0, 0.3749, 0.1335], ["Se", "2a", 0, 0.6961, 0.6638], ["Se", "4b", 0.2128, 0.8311, 0.1106]], "relaxed_in": "r²SCAN", "starting_structure": "a calculated one from the Alexandria database"}, "ground_state": {"method": "r²SCAN", "program": "dft", "energy_above_hull_meV_per_atom": 65, "band_gap_eV": 1.67, "magnetic_order": "none"}, "notes_on_the_results": {"notes": ["Spin–orbit coupling doesn't change the gap in r²SCAN on this structure, and so is taken not to change HSE06's."]}, "run_times": {"this_property": ["HSE06 single point with band energies (16 atoms, 36 k-points, bands at 8 k-points): 32 s on 16 vCPUs (Intel Xeon).", "r²SCAN+SOC single point with band energies (16 atoms, 24 k-points, with a search for the band edges over many further k-points): 40 s on 16 vCPUs (AMD EPYC).", "Together these used 19 vCPU-minutes.", "Of these, the runs added for a study of the band edges with spin–orbit coupling (methods run: r²SCAN+SOC) used 11 vCPU-minutes.", "A calculation may also rest on runs that weren't added for it."]}}